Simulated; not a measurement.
{"material": "amorphous SiO₂/largely crystalline HfO₂ with an oxide layer of 75% Ge and 25% Ta", "family": "dipole layers between amorphous silica and largely crystalline hafnia", "design": {"dopant": "Ta", "codopant": "Ge", "share": 75}, "added_cations_1e14_per_cm2": {"Ge": 5.44, "Ta": 1.81}, "method": "Learned potentials made this structure. NEP89 quenched the two films, and PET-MAD relaxed them, and then, with every mass set to 25 u, melted the middle of the stack at 5000 K, held it at 3200 K for 4.5 ps, cooled it to 1400 K in 9 ps and then to 100 K, and relaxed it. r²SCAN at 500 eV (PAW, Γ point, dipole correction) then relaxed it for up to 12 steps, towards 0.12 eV/Å. Atoms tagged 0 stayed where the potentials put them, and those tagged 2 moved as one body. The undoped stacks' and crystalline oxides' values were calculated beforehand in the DFT code, with the same PAW files. A threshold shift is the vacuum step of a blank, which is the same stack with a layer of HfO₂, less this stack's.", "check_against_measurements": "This method missed its check: for six elements, differences between mean shifts were 0.32 V off, where 0.25 was allowed and predicting no change gives 0.44. That supports a large change's direction, and not its size. The other quantities are unchecked. No measured shift was compared for Ge.", "limits": "There is no silicon channel, gate metal or fixed charge, and the layer was put at the interface by hand. The potentials have no explicit long-range electrostatics. PET-MAD's energies favour large dipoles more than r²SCAN's do, so it probably exaggerates differences between layers. The slab's free faces can set its gap. The melt's height is fixed by an assumed volume for each oxide, which the added thickness mostly repeats.", "note": "This is one small glass. Its step scatters from glass to glass by 0.6 to 1.2 V, depending on the layer, so only the mean of many is a prediction. A state's shares are as the DFT code divides it among the atoms, and another division would give other shares.", "zero_of_the_shifts": "The blank only adds HfO₂ to HfO₂, which should shift nothing, yet its vacuum step lies 0.26 ± 0.05 V from that of the stack with no layer, for an unknown cause. So the zero of these shifts is unsure by about that much, and those from the blank were mostly more negative than the measured ones. This layer's mean shift is negative from the blank and positive from the stack with no layer, so the calculation doesn't show which way it moves a threshold.", "threshold_shift_of_all_cells_V": {"mean": -0.209, "standard_error": 0.072, "cells": 126, "mean_from_the_stack_with_no_layer": 0.06}, "r2SCAN": {"vacuum_step_hafnia_less_silica_eV": -1.216, "slab_gap_eV": 4.218, "highest_filled_state_shares": {"O": 0.96, "Si": 0.01, "Hf": 0.01, "Ge": 0.02, "Ta": 0.0}, "lowest_empty_state_shares": {"O": 0.38, "Si": 0.0, "Hf": 0.18, "Ge": 0.02, "Ta": 0.41}, "threshold_shift_V": -0.368, "largest_force_left_eV_per_angstrom": 0.087, "dopants": {"Ge": {"effective_coordination_number": 4.21, "oxygen_bond_angstrom": 1.774, "share_of_its_oxygens_on_Si": 0.27, "share_of_its_oxygens_on_Hf": 0.64}, "Ta": {"effective_coordination_number": 5.06, "oxygen_bond_angstrom": 1.942, "share_of_its_oxygens_on_Si": 0.27, "share_of_its_oxygens_on_Hf": 0.64}}, "Si_O_Si_bridges": 43, "oxygens_on_one_Si": 10, "O_O_bonds": 0}, "structure_from_the_learned_potentials": {"cell_angstrom": [10.5, 10.5, 29.0], "elements": "O O Si O O O O Si O O O Si O O O Si O Si Si O O O O O O O Si O Si Si O O O Si O O Si O Si O Si O O O O Si O O Si O Si O O O O Si O O Si O O Si Si O O Si Si O Si Si O O O Hf O Hf O Hf Hf Hf Hf Hf O O O O O Hf O O O O O O O Hf O Hf O Hf O Hf O O Hf O Hf O Hf O O O Hf O O O O Hf O O O O O Hf O Hf Hf O O O Hf O Hf O O O O Hf O Hf O O O O Ge Ge Ge O O Ge O O Ge O O O Ta O O O O O Ta Ge O O O O O", "tags": "0111011001111001111101001101100101010000011001100000110001111011000011011112221212222212111212112221222111221211112221221212112112111111222221211111111111111111111111111", "positions_angstrom": [[8.967, 6.445, 8.118], [4.796, 7.183, 15.148], [1.706, 3.062, 11.665], [4.829, 6.861, 9.65], [9.405, 0.626, 8.004], [8.553, 5.348, 12.332], [9.404, 4.775, 10.202], [9.169, 3.607, 6.249], [5.308, 5.463, 5.29], [8.592, 2.691, 11.32], [10.265, 7.253, 11.747], [8.671, 6.933, 11.85], [4.745, 0.146, 11.615], [7.286, 8.563, 7.882], [1.901, 3.538, 7.531], [1.761, 10.473, 10.748], [8.867, 0.077, 10.657], [2.052, 4.371, 8.885], [9.736, 10.334, 9.336], [2.859, 9.75, 9.803], [4.008, 9.13, 7.371], [3.646, 4.692, 9.057], [6.119, 5.39, 7.723], [0.86, 5.498, 8.792], [3.279, 9.77, 13.674], [5.508, 3.674, 13.495], [3.455, 10.267, 8.366], [7.484, 0.847, 12.765], [4.605, 9.476, 12.774], [6.698, 5.622, 6.171], [3.082, 10.198, 5.209], [0.665, 0.427, 9.711], [2.336, 0.606, 7.542], [7.921, 1.233, 11.267], [7.866, 4.524, 5.824], [1.909, 1.358, 11.711], [9.377, 0.523, 6.377], [7.292, 7.122, 5.815], [1.704, 3.716, 5.928], [3.676, 7.601, 5.075], [1.979, 0.696, 5.948], [1.322, 9.431, 11.923], [7.956, 7.678, 13.096], [3.804, 6.419, 7.255], [4.608, 0.813, 8.889], [4.519, 3.828, 12.213], [6.714, 1.255, 10.213], [8.884, 2.026, 5.925], [8.414, 7.812, 8.792], [9.402, 3.874, 7.834], [4.685, 5.792, 8.446], [0.396, 0.261, 5.8], [1.755, 3.355, 10.095], [2.461, 6.776, 11.072], [2.661, 4.949, 5.366], [9.754, 5.168, 8.739], [0.123, 4.007, 5.567], [0.314, 3.691, 12.214], [6.764, 4.081, 14.499], [4.69, 5.376, 11.743], [8.026, 7.382, 10.368], [7.172, 8.71, 6.248], [9.318, 4.084, 11.644], [4.762, 2.708, 11.028], [8.358, 9.813, 5.879], [4.127, 9.036, 5.754], [3.829, 6.07, 5.672], [2.122, 2.226, 5.372], [4.11, 6.762, 11.122], [5.132, 1.218, 10.438], [5.762, 9.239, 5.582], [9.712, 8.774, 8.946], [7.407, 4.496, 20.27], [7.477, 3.1, 18.65], [9.1, 4.427, 18.363], [3.839, 9.442, 22.39], [0.337, 5.56, 23.87], [2.086, 1.605, 23.493], [3.632, 3.344, 18.206], [7.334, 4.198, 22.4], [5.624, 5.644, 19.759], [2.087, 6.857, 23.498], [9.077, 5.608, 21.918], [7.339, 8.005, 23.925], [9.075, 0.357, 21.907], [0.337, 8.003, 23.921], [3.885, 9.739, 20.288], [0.336, 4.194, 22.395], [7.36, 9.69, 20.097], [4.503, 8.065, 11.953], [7.329, 1.774, 20.154], [5.59, 8.327, 22.109], [6.578, 3.396, 16.003], [2.086, 5.607, 21.914], [0.516, 7.035, 19.743], [1.299, 0.42, 13.709], [7.334, 2.752, 23.922], [7.336, 9.443, 22.39], [9.083, 3.081, 22.106], [9.055, 5.855, 19.78], [9.086, 8.327, 22.106], [0.336, 9.442, 22.391], [7.331, 0.31, 23.864], [0.303, 4.524, 20.329], [7.314, 8.32, 18.308], [7.242, 6.977, 19.909], [9.082, 1.607, 23.492], [5.585, 3.081, 22.108], [2.137, 0.636, 19.777], [5.588, 5.609, 21.916], [5.269, 0.935, 14.876], [0.85, 9.589, 14.962], [0.298, 3.14, 18.78], [2.353, 1.71, 14.74], [3.838, 0.308, 23.863], [2.088, 3.078, 22.103], [0.337, 2.751, 23.915], [9.078, 0.534, 19.778], [5.584, 0.358, 21.904], [3.837, 8.002, 23.92], [6.889, 5.676, 14.689], [2.087, 8.328, 22.106], [5.62, 3.94, 18.629], [5.588, 6.856, 23.503], [3.978, 1.692, 19.645], [2.338, 8.427, 15.473], [5.584, 1.603, 23.493], [3.374, 7.545, 17.269], [3.767, 4.514, 20.227], [0.328, 0.31, 23.863], [5.648, 0.498, 19.717], [2.095, 9.357, 18.685], [2.117, 5.774, 19.861], [7.868, 1.014, 15.61], [0.368, 1.733, 20.216], [0.208, 9.708, 20.19], [7.333, 5.561, 23.88], [9.085, 6.858, 23.502], [3.833, 2.75, 23.922], [3.837, 4.194, 22.397], [2.084, 0.355, 21.91], [3.285, 9.975, 16.366], [3.836, 5.56, 23.872], [3.812, 7.039, 19.735], [3.748, 8.581, 18.76], [6.259, 1.63, 16.149], [1.391, 7.583, 12.227], [1.902, 7.282, 13.826], [2.924, 3.641, 12.542], [8.415, 1.586, 14.071], [5.858, 9.143, 13.742], [0.87, 7.925, 16.879], [3.654, 0.971, 15.603], [5.906, 6.614, 17.884], [8.118, 3.338, 13.947], [9.082, 7.215, 18.251], [6.674, 7.637, 14.565], [10.064, 1.311, 13.67], [1.902, 1.991, 18.219], [9.202, 1.942, 18.291], [3.944, 4.814, 16.785], [5.381, 9.293, 18.397], [0.134, 8.467, 18.45], [4.606, 6.37, 16.691], [9.1, 9.662, 18.184], [1.86, 4.529, 18.34], [6.487, 1.33, 17.892], [7.291, 8.257, 16.175], [4.292, 2.086, 16.821]]}, "structure_after_r2SCAN": {"cell_angstrom": [10.5, 10.5, 29.0], "elements": "O O Si O O O O Si O O O Si O O O Si O Si Si O O O O O O O Si O Si Si O O O Si O O Si O Si O Si O O O O Si O O Si O Si O O O O Si O O Si O O Si Si O O Si Si O Si Si O O O Hf O Hf O Hf Hf Hf Hf Hf O O O O O Hf O O O O O O O Hf O Hf O Hf O Hf O O Hf O Hf O Hf O O O Hf O O O O Hf O O O O O Hf O Hf Hf O O O Hf O Hf O O O O Hf O Hf O O O O Ge Ge Ge O O Ge O O Ge O O O Ta O O O O O Ta Ge O O O O O", "tags": "0111011001111001111101001101100101010000011001100000110001111011000011011112221212222212111212112221222111221211112221221212112112111111222221211111111111111111111111111", "positions_angstrom": [[8.967, 6.445, 8.118], [4.743, 7.106, 15.048], [1.68, 3.009, 11.651], [4.844, 6.851, 9.649], [9.405, 0.626, 8.004], [8.502, 5.29, 12.304], [9.413, 4.757, 10.198], [9.169, 3.607, 6.249], [5.308, 5.463, 5.29], [8.559, 2.665, 11.281], [10.243, 7.151, 11.714], [8.644, 6.874, 11.817], [4.746, 0.124, 11.585], [7.286, 8.563, 7.882], [1.901, 3.538, 7.531], [1.753, 10.427, 10.728], [8.863, 0.06, 10.64], [2.047, 4.366, 8.887], [9.739, 10.322, 9.323], [2.86, 9.719, 9.791], [4.008, 9.13, 7.371], [3.638, 4.696, 9.055], [6.119, 5.39, 7.723], [0.86, 5.498, 8.792], [3.228, 9.748, 13.6], [5.471, 3.636, 13.455], [3.455, 10.267, 8.366], [7.394, 0.818, 12.694], [4.574, 9.456, 12.735], [6.698, 5.622, 6.171], [3.082, 10.198, 5.209], [0.67, 0.403, 9.691], [2.336, 0.606, 7.542], [7.893, 1.208, 11.22], [7.866, 4.524, 5.824], [1.875, 1.305, 11.698], [9.377, 0.523, 6.377], [7.292, 7.122, 5.815], [1.704, 3.716, 5.928], [3.676, 7.601, 5.075], [1.979, 0.696, 5.948], [1.268, 9.357, 11.86], [7.924, 7.623, 13.051], [3.804, 6.419, 7.255], [4.608, 0.813, 8.889], [4.479, 3.798, 12.188], [6.704, 1.24, 10.155], [8.884, 2.026, 5.925], [8.414, 7.812, 8.792], [9.402, 3.874, 7.834], [4.685, 5.792, 8.446], [0.396, 0.261, 5.8], [1.756, 3.336, 10.091], [2.439, 6.744, 10.979], [2.661, 4.949, 5.366], [9.754, 5.168, 8.739], [0.123, 4.007, 5.567], [0.28, 3.614, 12.202], [6.712, 4.023, 14.468], [4.632, 5.349, 11.729], [8.009, 7.363, 10.352], [7.172, 8.71, 6.248], [9.299, 4.042, 11.622], [4.743, 2.692, 10.999], [8.358, 9.813, 5.879], [4.127, 9.036, 5.754], [3.829, 6.07, 5.672], [2.122, 2.226, 5.372], [4.082, 6.738, 11.092], [5.13, 1.207, 10.422], [5.762, 9.239, 5.582], [9.718, 8.761, 8.944], [7.35, 4.378, 20.154], [7.41, 2.981, 18.536], [9.031, 4.308, 18.248], [3.782, 9.337, 22.275], [0.28, 5.456, 23.755], [2.029, 1.501, 23.378], [3.568, 3.231, 18.084], [7.278, 4.093, 22.285], [5.565, 5.528, 19.645], [2.03, 6.753, 23.383], [9.02, 5.504, 21.803], [7.282, 7.901, 23.81], [9.018, 0.253, 21.792], [0.28, 7.899, 23.806], [3.822, 9.627, 20.171], [0.28, 4.09, 22.28], [7.299, 9.575, 19.989], [4.45, 8.041, 11.928], [7.269, 1.652, 20.043], [5.533, 8.223, 21.994], [6.494, 3.319, 15.953], [2.029, 5.502, 21.8], [0.463, 6.909, 19.63], [1.168, 0.324, 13.651], [7.277, 2.648, 23.807], [7.279, 9.339, 22.275], [9.026, 2.977, 21.991], [8.997, 5.725, 19.666], [9.029, 8.223, 21.991], [0.279, 9.338, 22.276], [7.274, 0.206, 23.749], [0.25, 4.396, 20.205], [7.262, 8.204, 18.226], [7.182, 6.853, 19.81], [9.026, 1.502, 23.377], [5.528, 2.976, 21.994], [2.082, 0.521, 19.66], [5.531, 5.505, 21.801], [5.158, 0.913, 14.716], [0.79, 9.44, 14.858], [0.237, 3.008, 18.649], [2.191, 1.603, 14.717], [3.781, 0.203, 23.748], [2.031, 2.974, 21.988], [0.28, 2.646, 23.8], [9.011, 0.416, 19.664], [5.527, 0.254, 21.79], [3.78, 7.898, 23.805], [6.847, 5.613, 14.658], [2.03, 8.224, 21.991], [5.551, 3.821, 18.53], [5.531, 6.752, 23.388], [3.916, 1.578, 19.53], [2.287, 8.305, 15.394], [5.528, 1.499, 23.378], [3.32, 7.423, 17.165], [3.702, 4.4, 20.111], [0.272, 0.206, 23.748], [5.584, 0.384, 19.602], [2.031, 9.236, 18.581], [2.061, 5.648, 19.746], [7.716, 0.92, 15.541], [0.306, 1.614, 20.088], [0.15, 9.585, 20.079], [7.277, 5.456, 23.765], [9.029, 6.754, 23.387], [3.777, 2.646, 23.807], [3.78, 4.09, 22.282], [2.027, 0.251, 21.795], [3.235, 9.854, 16.255], [3.78, 5.456, 23.757], [3.752, 6.919, 19.62], [3.689, 8.46, 18.651], [6.105, 1.558, 16.062], [1.369, 7.516, 12.147], [1.914, 7.176, 13.725], [2.896, 3.58, 12.534], [8.299, 1.513, 14.034], [5.824, 9.1, 13.7], [0.81, 7.8, 16.777], [3.555, 0.846, 15.461], [5.857, 6.493, 17.776], [8.066, 3.273, 13.927], [9.022, 7.096, 18.16], [6.629, 7.576, 14.506], [9.943, 1.206, 13.645], [1.845, 1.855, 18.101], [9.131, 1.813, 18.182], [3.889, 4.71, 16.67], [5.32, 9.165, 18.293], [0.077, 8.344, 18.35], [4.563, 6.262, 16.579], [9.046, 9.542, 18.077], [1.804, 4.402, 18.228], [6.386, 1.211, 17.795], [7.254, 8.178, 16.109], [4.21, 1.95, 16.701]]}, "run_times": ["melt and quench of 2 cells with the learned potential PET-MAD, 64 runs (169 atoms): 2,138 to 6,758 s each on 4 vCPUs (AMD EPYC, Intel Xeon).", "r²SCAN relaxation, 127 runs (169 atoms): 109 to 902 s each on 16 vCPUs (AMD EPYC, Intel Xeon).", "HSE06 single point, 4 runs (169 atoms): 449 to 876 s each on 16 vCPUs (AMD EPYC, Intel Xeon)."]}